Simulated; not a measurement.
{"material": "amorphous Nb₀.₇Si₀.₃O₂.₃₅ on SiGe", "family": "amorphous insulators on silicon, germanium and other cubic channels", "design": {"channel": "SiGe", "host": "Nb", "guest": "Si", "share": 0.3, "nitrogen": 0}, "what": "one periodic stack of amorphous Nb₀.₇Si₀.₃O₂.₃₅ and SiGe(001), with two interfaces", "formula": "Nb26Ge44O103Si55", "method": "A stack is periodic, with two abrupt interfaces on SiGe(001), and has no native oxide, interlayer, hydrogen or fixed charge. The insulator has just enough extra anions to take the electrons of the faces' cut bonds. The channel is an unstrained, ordered cell of eight atoms, and not a random alloy. The insulator was melted and quenched between the faces by the learned potential PET-MAD, with every mass set to 25 u, under restraints that keep the channel whole, its back bonds free of anions, the anions apart and the film unpolarised. Then r²SCAN relaxed it for up to about eight steps at one k-point, with the channel's inner planes held, and lined up the two sides by the potentials at their atoms. The insulator's edges are medians over 6 cells of the glass alone, which PET-MAD quenched and r²SCAN relaxed. They are from PBE0 with 1/ε∞ of exact exchange, in one snapshot of PET-MAD's zero-point and 300 K vibrations. The channel's edges are HSE06's at r²SCAN's lattice, with the valence edge raised as spin–orbit coupling raises r²SCAN's. The code is our DFT code, but for the channel's lattice and spin–orbit shift and the glass's ε∞, which are VASP's.", "check_against_measurements": {"summary": "This method failed its check, against internal photoemission from one group on 12 channels and photoemission from seven groups on silicon. Between channels, a change in the insulator's conduction edge over the channel's valence edge was 0.68 eV off (root mean square), where 0.5 was allowed and predicting no change gives 0.70. A change of insulator was 0.69 eV off for electrons, against 0.64, and 0.87 for holes, against 0.92. Without silica, both were about twice as far off as predicting no change. Against internal photoemission, the conduction edges of insulators other than silica lay 0.5 eV too low on silicon, on average, and 0.5 eV too high on germanium. Barriers for holes were 0.7 eV too high on average, and Al₂O₃'s and HfO₂'s on silicon 0.9 to 2.3 eV too high. Nine of the alloy channels weren't compared, SiGe among them. The channel's gap, which the barrier for electrons subtracts, is unchecked, as are the density, the permittivity and the bonds.", "properties": {}}, "caveats": ["The potential feels no long-range field, and it sets where the ions near the interface end up, and so the interface's dipole. Melting eight pairs again in r²SCAN moved their mean barriers by up to 0.7 eV, and the standard errors leave that out.", "A stack has a gap if r²SCAN gives it over 0.3 eV at its one k-point. The others are averaged in, and the mean is unsound if they are the majority.", "By our own rule, a cell is partly crystallised if its cations' strongest Bragg peak is over half a perfect crystal's. Glassy ones have 0.15 to 0.4 of it, and some lie between.", "The hybrid's gaps of these glasses can miss those of real films by about 2 eV either way. Silica's is 9.9 eV against a measured 8.9 (Afanas'ev and Stesmans, 2000)."], "this_stack": {"electron_barrier_ev": 0.443, "hole_barrier_ev": 4.391, "r2scan_gap_at_one_k_point_ev": 0.603}, "mean_of_all_stacks": {"electron_barrier_ev": 0.455, "hole_barrier_ev": 4.378, "percent_with_a_gap": 60.0}, "partly_crystallised": false, "strongest_bragg_peak_of_the_cations": 0.233, "mean_atom_of_the_channel_faces": {"bonds_to_insulator_anions": 2.125, "bonds_to_insulator_cations": 0.0, "bonds_along_the_face": 0.0, "share_with_under_four_bonds": 0.062}, "largest_force_left_ev_angstrom": 0.209, "quench_ps": 13.8, "structure_from_learned_potential": {"lattice_angstrom": [[11.106, 0.0, 0.0], [0.0, 11.106, 0.0], [0.0, 0.0, 35.611]], "sites_fractional": [["Si", 0.0329, 0.0238, 0.3887], ["Ge", 0.2288, 0.2472, 0.3855], ["Si", 0.9636, 0.417, 0.4167], ["Ge", 0.2739, 0.7845, 0.3835], ["Si", 0.4937, 0.9726, 0.3923], ["Ge", 0.7382, 0.2786, 0.3841], ["Si", 0.5222, 0.5222, 0.3883], ["Ge", 0.749, 0.7097, 0.3856], ["Si", 0.0863, 0.3854, 0.3569], ["Ge", 0.3903, 0.1261, 0.3539], ["Si", 0.1236, 0.8865, 0.347], ["Ge", 0.38, 0.6257, 0.3502], ["Si", 0.6123, 0.3889, 0.3445], ["Ge", 0.8754, 0.1275, 0.3542], ["Si", 0.627, 0.8653, 0.3522], ["Ge", 0.9051, 0.6007, 0.3498], ["Si", 0.9973, 0.2506, 0.3131], ["Ge", 0.2556, 0.0102, 0.3115], ["Si", 0.0029, 0.7507, 0.3116], ["Ge", 0.2367, 0.4983, 0.3157], ["Si", 0.5005, 0.2494, 0.311], ["Ge", 0.7471, 0.9991, 0.3141], ["Si", 0.504, 0.7497, 0.3113], ["Ge", 0.753, 0.5071, 0.31], ["Si", 0.1223, 0.125, 0.2729], ["Ge", 0.3778, 0.375, 0.2729], ["Si", 0.1223, 0.625, 0.2729], ["Ge", 0.3778, 0.875, 0.2729], ["Si", 0.6223, 0.125, 0.2729], ["Ge", 0.8778, 0.375, 0.2729], ["Si", 0.6223, 0.625, 0.2729], ["Ge", 0.8778, 0.875, 0.2729], ["Si", 0.0027, 0.0, 0.2339], ["Ge", 0.2472, 0.25, 0.2339], ["Si", 0.0027, 0.5, 0.2339], ["Ge", 0.2472, 0.75, 0.2339], ["Si", 0.5027, 0.0, 0.2339], ["Ge", 0.7472, 0.25, 0.2339], ["Si", 0.5027, 0.5, 0.2339], ["Ge", 0.7472, 0.75, 0.2339], ["Si", 0.1223, 0.375, 0.1949], ["Ge", 0.3778, 0.125, 0.1949], ["Si", 0.1223, 0.875, 0.1949], ["Ge", 0.3778, 0.625, 0.1949], ["Si", 0.6223, 0.375, 0.1949], ["Ge", 0.8778, 0.125, 0.1949], ["Si", 0.6223, 0.875, 0.1949], ["Ge", 0.8778, 0.625, 0.1949], ["Si", 0.0027, 0.25, 0.1559], ["Ge", 0.2472, 0.0, 0.1559], ["Si", 0.0027, 0.75, 0.1559], ["Ge", 0.2472, 0.5, 0.1559], ["Si", 0.5027, 0.25, 0.1559], ["Ge", 0.7472, 0.0, 0.1559], ["Si", 0.5027, 0.75, 0.1559], ["Ge", 0.7472, 0.5, 0.1559], ["Si", 0.1223, 0.125, 0.117], ["Ge", 0.3778, 0.375, 0.117], ["Si", 0.1223, 0.625, 0.117], ["Ge", 0.3778, 0.875, 0.117], ["Si", 0.6223, 0.125, 0.117], ["Ge", 0.8778, 0.375, 0.117], ["Si", 0.6223, 0.625, 0.117], ["Ge", 0.8778, 0.875, 0.117], ["Si", 0.0042, 0.9959, 0.0773], ["Ge", 0.25, 0.2471, 0.0776], ["Si", 0.0074, 0.4957, 0.0778], ["Ge", 0.2463, 0.7506, 0.0778], ["Si", 0.4953, 0.004, 0.0774], ["Ge", 0.745, 0.2528, 0.0774], ["Si", 0.5024, 0.4959, 0.077], ["Ge", 0.7478, 0.7519, 0.0783], ["Si", 0.1274, 0.3722, 0.0369], ["Ge", 0.3954, 0.1474, 0.0367], ["Si", 0.121, 0.8719, 0.0364], ["Ge", 0.3993, 0.6461, 0.0414], ["Si", 0.6187, 0.3672, 0.0353], ["Ge", 0.8889, 0.1352, 0.0404], ["Si", 0.6095, 0.8676, 0.0398], ["Ge", 0.8897, 0.6314, 0.0419], ["Si", 0.0234, 0.2323, 0.9969], ["Ge", 0.2378, 0.028, 0.0044], ["Si", 0.031, 0.7141, 0.9979], ["Ge", 0.2577, 0.5227, 0.0056], ["Si", 0.5917, 0.254, 0.9775], ["Ge", 0.7308, 0.0228, 0.0101], ["Si", 0.5621, 0.7518, 0.9855], ["Ge", 0.7391, 0.5246, 0.0075], ["O", 0.8124, 0.4962, 0.9645], ["Nb", 0.4593, 0.8612, 0.5267], ["O", 0.2002, 0.7354, 0.4251], ["Nb", 0.8407, 0.8508, 0.6639], ["O", 0.8612, 0.8993, 0.6126], ["Nb", 0.7323, 0.9106, 0.9178], ["O", 0.9852, 0.5478, 0.4338], ["Si", 0.7449, 0.8421, 0.5295], ["O", 0.7998, 0.6513, 0.8285], ["O", 0.6921, 0.2984, 0.9472], ["O", 0.3885, 0.3446, 0.4863], ["Nb", 0.9219, 0.2519, 0.8357], ["O", 0.0221, 0.0966, 0.4996], ["O", 0.3799, 0.8892, 0.4054], ["Nb", 0.2147, 0.6975, 0.4757], ["Si", 0.8183, 0.4035, 0.765], ["Nb", 0.3717, 0.6623, 0.9194], ["O", 0.7887, 0.9156, 0.8153], ["O", 0.0978, 0.8921, 0.9266], ["Si", 0.769, 0.5978, 0.7103], ["O", 0.6217, 0.6096, 0.7188], ["O", 0.9116, 0.3782, 0.7991], ["O", 0.1407, 0.1164, 0.407], ["O", 0.8438, 0.2868, 0.5238], ["Nb", 0.8926, 0.6615, 0.4696], ["O", 0.6751, 0.053, 0.6126], ["O", 0.1186, 0.1266, 0.9859], ["Si", 0.3458, 0.4223, 0.4504], ["Nb", 0.8938, 0.2075, 0.4861], ["O", 0.0124, 0.8748, 0.6767], ["O", 0.0663, 0.6706, 0.4938], ["O", 0.8325, 0.5361, 0.7465], ["Nb", 0.3849, 0.1857, 0.5067], ["O", 0.6805, 0.7737, 0.6432], ["O", 0.831, 0.269, 0.6525], ["O", 0.7853, 0.9862, 0.6821], ["O", 0.3663, 0.4376, 0.8239], ["O", 0.3535, 0.7443, 0.5069], ["O", 0.8437, 0.2878, 0.8811], ["O", 0.7201, 0.773, 0.8827], ["Nb", 0.9163, 0.013, 0.7926], ["O", 0.2482, 0.0424, 0.6858], ["Si", 0.3984, 0.3384, 0.8558], ["O", 0.4921, 0.8235, 0.5749], ["O", 0.1829, 0.6638, 0.6311], ["O", 0.7848, 0.5153, 0.6729], ["O", 0.6243, 0.6225, 0.9903], ["O", 0.5331, 0.3036, 0.8386], ["Nb", 0.5284, 0.4251, 0.8009], ["Nb", 0.085, 0.0048, 0.7012], ["O", 0.993, 0.6985, 0.8753], ["O", 0.9465, 0.2826, 0.9612], ["O", 0.1823, 0.8893, 0.4831], ["O", 0.8279, 0.4017, 0.4002], ["Nb", 0.0477, 0.6265, 0.9174], ["O", 0.028, 0.109, 0.9079], ["O", 0.8682, 0.9776, 0.9497], ["O", 0.412, 0.4012, 0.8972], ["Nb", 0.3054, 0.5715, 0.6343], ["O", 0.4584, 0.2739, 0.9592], ["O", 0.816, 0.7454, 0.4289], ["O", 0.6458, 0.166, 0.6897], ["O", 0.6142, 0.2884, 0.6156], ["O", 0.3496, 0.5525, 0.6871], ["O", 0.8355, 0.3077, 0.7307], ["O", 0.799, 0.553, 0.4866], ["O", 0.6487, 0.0261, 0.9008], ["Si", 0.331, 0.0938, 0.6513], ["O", 0.0551, 0.9896, 0.7505], ["O", 0.3966, 0.0129, 0.5255], ["O", 0.8945, 0.1236, 0.592], ["O", 0.2365, 0.286, 0.9313], ["O", 0.8519, 0.7971, 0.5037], ["Nb", 0.6044, 0.7083, 0.6034], ["O", 0.0778, 0.291, 0.8611], ["O", 0.6246, 0.6165, 0.4009], ["O", 0.7724, 0.9733, 0.5483], ["Nb", 0.2133, 0.2736, 0.5943], ["O", 0.2654, 0.1312, 0.4735], ["O", 0.5035, 0.64, 0.89], ["O", 0.7666, 0.1104, 0.4659], ["O", 0.3314, 0.2365, 0.5536], ["O", 0.6513, 0.5438, 0.6058], ["Nb", 0.1733, 0.1937, 0.8905], ["O", 0.6379, 0.8337, 0.9555], ["Nb", 0.496, 0.5003, 0.7076], ["Nb", 0.1278, 0.0275, 0.4651], ["Nb", 0.5691, 0.1493, 0.6436], ["Nb", 0.9456, 0.2767, 0.6094], ["O", 0.8968, 0.9185, 0.8851], ["Nb", 0.6712, 0.6164, 0.8644], ["Si", 0.2411, 0.93, 0.9216], ["O", 0.4321, 0.7246, 0.9648], ["O", 0.2397, 0.1177, 0.6161], ["O", 0.0246, 0.1098, 0.8195], ["O", 0.576, 0.5709, 0.8207], ["O", 0.6222, 0.1124, 0.9858], ["O", 0.6158, 0.8595, 0.5061], ["O", 0.7315, 0.4974, 0.8916], ["O", 0.0063, 0.9652, 0.4301], ["O", 0.4602, 0.4634, 0.4252], ["O", 0.9989, 0.8544, 0.8099], ["Nb", 0.8806, 0.7968, 0.8411], ["O", 0.6404, 0.2454, 0.423], ["O", 0.5462, 0.1625, 0.4882], ["Si", 0.9798, 0.9775, 0.9189], ["O", 0.9817, 0.4782, 0.9143], ["O", 0.4503, 0.0141, 0.6413], ["O", 0.4571, 0.416, 0.751], ["O", 0.6829, 0.3863, 0.7802], ["O", 0.8549, 0.4146, 0.5986], ["O", 0.7107, 0.7466, 0.563], ["O", 0.9699, 0.3064, 0.4485], ["Si", 0.6285, 0.1341, 0.4519], ["Si", 0.799, 0.0134, 0.5912], ["O", 0.573, 0.4132, 0.6737], ["O", 0.4061, 0.2203, 0.6568], ["O", 0.2956, 0.9647, 0.962], ["O", 0.8246, 0.7284, 0.7026], ["O", 0.076, 0.2765, 0.5663], ["O", 0.1417, 0.6214, 0.9838], ["O", 0.5665, 0.022, 0.429], ["O", 0.3163, 0.8148, 0.9052], ["O", 0.3098, 0.2268, 0.8583], ["O", 0.9649, 0.7203, 0.9568], ["O", 0.2764, 0.5404, 0.4662], ["O", 0.2471, 0.0354, 0.8913], ["O", 0.0875, 0.3011, 0.6355], ["O", 0.2141, 0.6001, 0.9067], ["Nb", 0.8371, 0.3721, 0.9292], ["Si", 0.362, 0.3589, 0.938], ["O", 0.8363, 0.0709, 0.7469], ["Nb", 0.7197, 0.4157, 0.6335], ["O", 0.259, 0.3368, 0.4259], ["O", 0.2802, 0.4272, 0.6054], ["O", 0.4446, 0.6527, 0.6191], ["Nb", 0.8173, 0.1638, 0.7038], ["O", 0.3391, 0.4873, 0.9601], ["O", 0.9853, 0.1299, 0.688], ["O", 0.8123, 0.1471, 0.8149]]}, "structure_after_r2scan": {"lattice_angstrom": [[11.106, 0.0, 0.0], [0.0, 11.106, 0.0], [0.0, 0.0, 35.611]], "sites_fractional": [["Si", 0.0357, 0.0154, 0.3867], ["Ge", 0.233, 0.2375, 0.3836], ["Si", 0.9726, 0.4044, 0.4165], ["Ge", 0.2776, 0.7782, 0.3825], ["Si", 0.4982, 0.9623, 0.3916], ["Ge", 0.7456, 0.2739, 0.3835], ["Si", 0.5266, 0.5142, 0.3872], ["Ge", 0.7558, 0.6967, 0.3858], ["Si", 0.0881, 0.3781, 0.3573], ["Ge", 0.3971, 0.121, 0.3542], ["Si", 0.1268, 0.879, 0.346], ["Ge", 0.3824, 0.6196, 0.3501], ["Si", 0.6192, 0.3827, 0.344], ["Ge", 0.8774, 0.1224, 0.354], ["Si", 0.6329, 0.8548, 0.3525], ["Ge", 0.9136, 0.5908, 0.3495], ["Si", 0.997, 0.2487, 0.3127], ["Ge", 0.2567, 0.0086, 0.3114], ["Si", 1.0, 0.7471, 0.3111], ["Ge", 0.236, 0.4942, 0.3155], ["Si", 0.5012, 0.2479, 0.3106], ["Ge", 0.7459, 0.9953, 0.3139], ["Si", 0.5037, 0.7471, 0.3111], ["Ge", 0.7546, 0.5071, 0.3097], ["Si", 0.1223, 0.125, 0.2729], ["Ge", 0.3778, 0.375, 0.2729], ["Si", 0.1223, 0.625, 0.2729], ["Ge", 0.3778, 0.875, 0.2729], ["Si", 0.6223, 0.125, 0.2729], ["Ge", 0.8778, 0.375, 0.2729], ["Si", 0.6223, 0.625, 0.2729], ["Ge", 0.8778, 0.875, 0.2729], ["Si", 0.0027, 0.0, 0.2339], ["Ge", 0.2472, 0.25, 0.2339], ["Si", 0.0027, 0.5, 0.2339], ["Ge", 0.2472, 0.75, 0.2339], ["Si", 0.5027, 0.0, 0.2339], ["Ge", 0.7472, 0.25, 0.2339], ["Si", 0.5027, 0.5, 0.2339], ["Ge", 0.7472, 0.75, 0.2339], ["Si", 0.1223, 0.375, 0.1949], ["Ge", 0.3778, 0.125, 0.1949], ["Si", 0.1223, 0.875, 0.1949], ["Ge", 0.3778, 0.625, 0.1949], ["Si", 0.6223, 0.375, 0.1949], ["Ge", 0.8778, 0.125, 0.1949], ["Si", 0.6223, 0.875, 0.1949], ["Ge", 0.8778, 0.625, 0.1949], ["Si", 0.0027, 0.25, 0.1559], ["Ge", 0.2472, 0.0, 0.1559], ["Si", 0.0027, 0.75, 0.1559], ["Ge", 0.2472, 0.5, 0.1559], ["Si", 0.5027, 0.25, 0.1559], ["Ge", 0.7472, 0.0, 0.1559], ["Si", 0.5027, 0.75, 0.1559], ["Ge", 0.7472, 0.5, 0.1559], ["Si", 0.1223, 0.125, 0.117], ["Ge", 0.3778, 0.375, 0.117], ["Si", 0.1223, 0.625, 0.117], ["Ge", 0.3778, 0.875, 0.117], ["Si", 0.6223, 0.125, 0.117], ["Ge", 0.8778, 0.375, 0.117], ["Si", 0.6223, 0.625, 0.117], ["Ge", 0.8778, 0.875, 0.117], ["Si", 0.0052, 0.9968, 0.0775], ["Ge", 0.2497, 0.2473, 0.0783], ["Si", 0.0056, 0.4978, 0.0786], ["Ge", 0.2473, 0.7509, 0.0788], ["Si", 0.4908, 0.0075, 0.0774], ["Ge", 0.7469, 0.2516, 0.0769], ["Si", 0.5004, 0.4992, 0.0767], ["Ge", 0.7466, 0.7534, 0.0787], ["Si", 0.1283, 0.3762, 0.0387], ["Ge", 0.4018, 0.1587, 0.0367], ["Si", 0.1298, 0.8783, 0.0368], ["Ge", 0.4044, 0.6574, 0.0412], ["Si", 0.6222, 0.3699, 0.0351], ["Ge", 0.8962, 0.1364, 0.0391], ["Si", 0.6042, 0.8667, 0.0407], ["Ge", 0.8943, 0.6384, 0.0425], ["Si", 0.0358, 0.2343, 0.9974], ["Ge", 0.2512, 0.0331, 0.0055], ["Si", 0.037, 0.7243, 0.0], ["Ge", 0.2594, 0.5291, 0.0109], ["Si", 0.6065, 0.2597, 0.9771], ["Ge", 0.7267, 0.0282, 0.0149], ["Si", 0.5873, 0.7581, 0.9847], ["Ge", 0.75, 0.525, 0.0088], ["O", 0.8287, 0.4989, 0.9658], ["Nb", 0.4699, 0.8404, 0.5253], ["O", 0.2066, 0.7183, 0.4237], ["Nb", 0.858, 0.8303, 0.6627], ["O", 0.8753, 0.8778, 0.6113], ["Nb", 0.7694, 0.9185, 0.9196], ["O", 0.9982, 0.5331, 0.4351], ["Si", 0.7532, 0.8162, 0.5295], ["O", 0.845, 0.6532, 0.8307], ["O", 0.7125, 0.3, 0.9473], ["O", 0.3967, 0.3261, 0.4838], ["Nb", 0.953, 0.2538, 0.8356], ["O", 0.0309, 0.0812, 0.4961], ["O", 0.3819, 0.883, 0.4059], ["Nb", 0.2221, 0.6815, 0.4741], ["Si", 0.8347, 0.3876, 0.7637], ["Nb", 0.4038, 0.6861, 0.9136], ["O", 0.8262, 0.9095, 0.8141], ["O", 0.1282, 0.9105, 0.9252], ["Si", 0.7834, 0.5808, 0.7084], ["O", 0.6354, 0.5949, 0.7151], ["O", 0.9362, 0.368, 0.7958], ["O", 0.1448, 0.1056, 0.4058], ["O", 0.8768, 0.2582, 0.5311], ["Nb", 0.9027, 0.6421, 0.4699], ["O", 0.6909, 0.0342, 0.6144], ["O", 0.1314, 0.1302, 0.9854], ["Si", 0.3513, 0.4076, 0.4487], ["Nb", 0.9083, 0.1938, 0.4863], ["O", 0.0301, 0.8548, 0.6736], ["O", 0.0768, 0.6559, 0.4946], ["O", 0.8413, 0.5214, 0.7457], ["Nb", 0.3975, 0.1677, 0.5037], ["O", 0.6957, 0.7539, 0.6424], ["O", 0.8302, 0.2481, 0.6514], ["O", 0.8096, 0.9655, 0.6827], ["O", 0.403, 0.4659, 0.8285], ["O", 0.3606, 0.7281, 0.5054], ["O", 0.8772, 0.3056, 0.8799], ["O", 0.7606, 0.7804, 0.8832], ["Nb", 0.9508, 0.0117, 0.7923], ["O", 0.2639, 0.0173, 0.6839], ["Si", 0.4327, 0.3755, 0.8629], ["O", 0.5051, 0.7996, 0.573], ["O", 0.1925, 0.6362, 0.6347], ["O", 0.8037, 0.4968, 0.6715], ["O", 0.6387, 0.6246, 0.99], ["O", 0.571, 0.3427, 0.8492], ["Nb", 0.5625, 0.4373, 0.8043], ["Nb", 0.1003, 0.9859, 0.698], ["O", 0.0292, 0.7092, 0.88], ["O", 0.9627, 0.2844, 0.9607], ["O", 0.1909, 0.8747, 0.4801], ["O", 0.8315, 0.3922, 0.4045], ["Nb", 0.0754, 0.6349, 0.9231], ["O", 0.056, 0.126, 0.9032], ["O", 0.9033, 0.9967, 0.9481], ["O", 0.4263, 0.441, 0.9044], ["Nb", 0.3201, 0.5504, 0.6346], ["O", 0.478, 0.2777, 0.9556], ["O", 0.8211, 0.7249, 0.4305], ["O", 0.6617, 0.1336, 0.6924], ["O", 0.6146, 0.2707, 0.6171], ["O", 0.3688, 0.5167, 0.6856], ["O", 0.849, 0.296, 0.7282], ["O", 0.8113, 0.5333, 0.4882], ["O", 0.6803, 0.0286, 0.9021], ["Si", 0.3469, 0.0795, 0.6514], ["O", 0.0753, 0.972, 0.7476], ["O", 0.4144, 0.9954, 0.5236], ["O", 0.9054, 0.0994, 0.5894], ["O", 0.2507, 0.3019, 0.9318], ["O", 0.8657, 0.7781, 0.5051], ["Nb", 0.6169, 0.6837, 0.6036], ["O", 0.1137, 0.301, 0.8554], ["O", 0.6286, 0.607, 0.4012], ["O", 0.7721, 0.9491, 0.5488], ["Nb", 0.226, 0.2593, 0.5898], ["O", 0.2799, 0.1118, 0.4706], ["O", 0.5357, 0.6603, 0.8832], ["O", 0.778, 0.1067, 0.465], ["O", 0.3447, 0.2172, 0.5514], ["O", 0.6548, 0.5211, 0.6091], ["Nb", 0.2052, 0.2121, 0.8889], ["O", 0.674, 0.8381, 0.9569], ["Nb", 0.5156, 0.4762, 0.7087], ["Nb", 0.1385, 0.0118, 0.4611], ["Nb", 0.5845, 0.1315, 0.6455], ["Nb", 0.9545, 0.2602, 0.5875], ["O", 0.9289, 0.9318, 0.8839], ["Nb", 0.7072, 0.6288, 0.8638], ["Si", 0.2707, 0.9484, 0.9214], ["O", 0.462, 0.7313, 0.9601], ["O", 0.2554, 0.1157, 0.6171], ["O", 0.06, 0.1155, 0.8154], ["O", 0.6248, 0.584, 0.816], ["O", 0.6311, 0.1172, 0.9862], ["O", 0.6263, 0.8291, 0.5051], ["O", 0.7563, 0.51, 0.8932], ["O", 0.0135, 0.9508, 0.4279], ["O", 0.464, 0.4509, 0.4234], ["O", 0.0421, 0.8642, 0.8136], ["Nb", 0.922, 0.801, 0.8432], ["O", 0.6429, 0.2321, 0.4206], ["O", 0.5599, 0.1495, 0.4872], ["Si", 0.011, 0.9956, 0.9169], ["O", 0.0085, 0.4885, 0.9188], ["O", 0.4632, 0.002, 0.6374], ["O", 0.4789, 0.4185, 0.756], ["O", 0.704, 0.3663, 0.7824], ["O", 0.8538, 0.3932, 0.5949], ["O", 0.7228, 0.7189, 0.5631], ["O", 0.979, 0.2964, 0.4507], ["Si", 0.6381, 0.1224, 0.4498], ["Si", 0.8076, 0.99, 0.5909], ["O", 0.603, 0.3769, 0.6806], ["O", 0.4243, 0.198, 0.6635], ["O", 0.3197, 0.974, 0.9629], ["O", 0.843, 0.71, 0.7014], ["O", 0.0993, 0.2617, 0.5544], ["O", 0.1432, 0.6254, 0.9856], ["O", 0.5755, 0.0077, 0.4286], ["O", 0.3475, 0.8383, 0.9017], ["O", 0.3516, 0.2576, 0.8637], ["O", 0.9781, 0.7355, 0.9576], ["O", 0.283, 0.5234, 0.4663], ["O", 0.2808, 0.0569, 0.892], ["O", 0.0783, 0.2804, 0.6222], ["O", 0.2467, 0.6183, 0.9134], ["Nb", 0.8559, 0.3785, 0.9304], ["Si", 0.3756, 0.3718, 0.9425], ["O", 0.8638, 0.0673, 0.7469], ["Nb", 0.7372, 0.3863, 0.6355], ["O", 0.2607, 0.3246, 0.4249], ["O", 0.2928, 0.4068, 0.6045], ["O", 0.4509, 0.6421, 0.6198], ["Nb", 0.8342, 0.1495, 0.7019], ["O", 0.349, 0.4769, 0.9717], ["O", 0.0032, 0.114, 0.6858], ["O", 0.8464, 0.1392, 0.818]]}, "definitions": "The barrier for holes is the channel's valence edge less the insulator's, and that for electrons is the insulator's conduction edge less the channel's. By our own rule, the glass's valence edge passes over one filled level for every 20 anions, which in oxides usually puts it 0.2 to 0.7 eV under the highest, and with nitrogen can put it further. Its conduction edge passes over up to as many empty levels that are spread over fewer than ten atoms.", "run_times": ["r²SCAN and HSE06 on the channel's crystal in our DFT code (8 atoms): 40 s on 16 vCPUs (AMD EPYC).", "melt, quench and vibrations of the glass with PET-MAD, 6 runs (104 atoms): 1,826 to 2,383 s each on 4 vCPUs (AMD EPYC, Intel Xeon).", "r²SCAN relaxation of the glass in our DFT code, 6 runs (104 atoms): 190 to 416 s each on 16 vCPUs (AMD EPYC).", "levels of the glass in our DFT code, once with HSE06 and twice with dielectric-dependent PBE0, 6 runs (104 atoms): 345 to 528 s each on 16 vCPUs (AMD EPYC).", "melt and quench of the insulator on the channel with PET-MAD, 10 runs (228 atoms): 919 to 1,543 s each on 16 vCPUs (AMD EPYC).", "r²SCAN relaxation of the stack in our DFT code, 10 runs (228 atoms): 334 to 1,679 s each on 16 vCPUs (AMD EPYC, Intel Xeon)."]}